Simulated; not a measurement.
{"formula": "Na2Ca2IrO6", "space_group": "C2/m", "property": "magnetocrystalline anisotropy and orbital moments", "method": {"name": "r²SCAN with spin–orbit coupling, in the projected form, by second variation", "program": "dft", "known_error": "Our tests hardly cover such a crystal, and so don't give its error. r²SCAN has no unique form for spins that can tilt. On 60 random magnets with small cells, in the DFT code but with older PAW data and coarser k-meshes, the spin–orbit part in its multicollinear form, which we trust less, differed from the projected form's by a median of 21%, and had the other sign for 6. In the projected form, second variation came within 10% of self-consistent runs for 56 of the 58 of those that had both."}, "notes": ["With so heavy an element, second variation can be a third off a self-consistent result.", "With 4d and 5d ions we have set three insulators against measurements, whose sizes are uncertain by a factor of two or three. For SrRu₂O₆ and NaOsO₃ r²SCAN gave the measured easy axis, but a smaller size, by up to about five times, or fifteen with canting left out. For (NH₄)₂ReF₆, with rubidium standing in for its ammonium, it gave about twice the size that a powder's susceptibility suggests, and the other sign.", "The anisotropy is for 0 K, and includes the dipolar energy. We haven't tested the orbital moments against measurements.", "An element's sites are numbered as they come in the structure.", "The remaining notes are on the crystal's structure and ground state.", "With spin–orbit coupling a gap in r²SCAN is usually too narrow, so it needn't be nearer the real one than the gap without.", "The magnetic orders were compared without spin–orbit coupling, which is strong on Ir, and can change which is lowest.", "r²SCAN can choose the wrong magnetic order, or give one to a crystal that really has none."], "caution": "The crystal's structure or ground state is in some doubt; see the notes after the results.", "values": {"anisotropy_constant_MJ_per_m3": 5.07, "anisotropy_energy_meV_per_magnetic_atom": 4.9, "easy_axis": "[0.73 0 1]", "direction_is_clear_of_the_known_error": null, "orbital_moments_μB": {"spins along [0.73 0 1]": {"Ir": -0.028, "O1": 0.026, "O2": 0.006}, "spins along b": {"Ir": -0.015, "O1": 0.027, "O2": 0.004}}}, "structure": {"cell": {"a": 5.774, "b": 9.678, "c": 5.774, "beta": 106.97}, "sites": [["Na", "4g", 0, 0.1561, 0], ["Ca", "4h", 0, 0.3377, 0.5], ["Ir", "2c", 0, 0, 0.5], ["O", "4i", 0.2162, 0, 0.2978], ["O", "8j", 0.1973, 0.1461, 0.6973]], "relaxed_in": "r²SCAN", "starting_structure": "a calculated one from the Alexandria database"}, "ground_state": {"method": "r²SCAN", "program": "dft", "energy_above_hull_meV_per_atom": 55, "magnetic_order": "antiferromagnetic"}, "notes_on_the_results": {"notes": ["In the calculated order, spins are opposed in all of the Ir–Ir pairs at 5.63 Å and in half at 5.77 Å. The real crystal's pattern can be another.", "These values may be far off, even in sign, since it is an insulator whose Ir has a d orbital of the minority spin that is 52% full.", "Spin–orbit coupling is added to the collinear state by second variation. In r²SCAN the spin moments within atomic spheres are Ir ±1.21, O1 ±0.17, O2 ±0.18 μB. Without spin–orbit coupling, and on a rough k-mesh, the gap is about 1.2 eV.", "The easiest direction comes out as [0.73 0 1]. Spins along b cost 4.89 meV per magnetic atom more, and along [1 0 −0.56], the hardest, 4.98. The barrier between the first two is K = 5.07 MJ/m³, to within about 0.01 from the k-points and their smearing.", "In meV per magnetic atom, the energy along b less that along [0.73 0 1] is made of +4.88 from spin–orbit coupling in second variation and +0.00 from the dipolar fields between the atoms (without a sample's shape). Half the change in each element's spin–orbit energy is Na −0.01, Ca +0.06, Ir +4.36, O +0.07. That splits what two elements cause together equally between them, and would add up to the first part if second order were exact.", "Orbital moments are means over a site's atoms, projected on orthogonalised (Löwdin) atomic orbitals, in second variation, and positive where parallel to the atom's spin.", "The dipolar part is summed over the spin density of the run without spin–orbit coupling. It leaves out each atom's field on itself, taking an atom to be all the points that lie nearest to it.", "In its projected form, r²SCAN sees the spin density only along the direction that is being tested, so a tilt of the spins away from that direction has no exchange field.", "The finest k-mesh has 288 points, with a smearing of 0.05 eV. The directions are compared by their free energies at that smearing. The PAW data and the cutoff, of 627 eV, are the defaults of the DFT code.", "The remaining notes are on the crystal's structure and ground state.", "Without a U, the gap in r²SCAN of a compound with moments on an open d shell can be several times too narrow."]}, "run_times": {"this_property": ["r²SCAN single point (22 atoms, 36 k-points, spin-polarised): 28 s on 4 vCPUs (Intel Xeon).", "NumPy and SciPy, dipolar sum over the spin density: 14 s on 4 vCPUs (Intel Xeon).", "r²SCAN single point with force-theorem magnetic anisotropy, continued from the converged state (22 atoms, 36 k-points, 288-point k-mesh for the non-self-consistent bands, spin-polarised): 5.8 min on 4 vCPUs (Intel Xeon).", "Together these used 26 vCPU-minutes."]}}